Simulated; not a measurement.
{"formula": "Cs3Ir2H9", "space_group": "P6_3/mmc", "property": "electric field gradients and quadrupole couplings", "method": {"name": "r²SCAN", "program": "dft", "known_error": "These runs use's own PAW data, which differ from the ground state's."}, "notes": ["The gradients are for atoms at rest. Vzz is the tensor's principal value of largest size. A coupling is the size of eQVzz/h, for the isotope's tabulated quadrupole moment Q (Stone, IAEA, INDC(NDS)-0833, 2021). A site's number counts its element's sites in the structure's order.", "Spin–orbit coupling is left out, which can move the gradients at and beside Ir. In our tests it moved some heavy elements' by next to nothing, and Bi's in Bi₂Se₃ by over half.", "Our tests had no ²H.", "The remaining notes are on the crystal's structure and ground state.", "The gap in r²SCAN is typically 20 to 30% too narrow, by our tests."], "values": {"sites": {"Cs1": {"Vzz_1e21_V_per_m2": 12.1, "asymmetry": 0.0, "isotope": "133Cs", "quadrupole_coupling_size_MHz": 1.01, "highest_NQR_line_MHz": 0.216}, "Cs2": {"Vzz_1e21_V_per_m2": 0.6, "asymmetry": 0.0, "isotope": "133Cs", "quadrupole_coupling_size_MHz": 0.05, "highest_NQR_line_MHz": 0.011}, "Ir": {"Vzz_1e21_V_per_m2": -20.9, "asymmetry": 0.0, "Vzz_axis": "along c", "isotope": "191Ir", "quadrupole_coupling_size_MHz": 412, "highest_NQR_line_MHz": 206}, "H1": {"Vzz_1e21_V_per_m2": -0.58, "asymmetry": 0.4, "isotope": "2H", "quadrupole_coupling_size_MHz": 0.04, "highest_NQR_line_MHz": 0.034}, "H2": {"Vzz_1e21_V_per_m2": 1.48, "asymmetry": 0.02, "isotope": "2H", "quadrupole_coupling_size_MHz": 0.102, "highest_NQR_line_MHz": 0.077}}}, "structure": {"cell": {"a": 6.289, "c": 15.42}, "sites": [["Cs", "2b", 0, 0, 0.25], ["Cs", "4f", "1/3", "2/3", 0.0879], ["Ir", "4f", "1/3", "2/3", 0.6681], ["H", "6h", 0.5419, 0.0838, 0.25], ["H", "12k", 0.2215, 0.443, 0.5998]], "relaxed_in": "r²SCAN", "starting_structure": "a calculated one from the Alexandria database"}, "ground_state": {"method": "r²SCAN", "program": "dft", "energy_above_hull_meV_per_atom": 0, "magnetic_order": "none"}, "notes_on_the_results": {"notes": ["By Löwdin's projections in the DFT code, Ir's d orbitals hold 7.98 electrons, and dxy + dx²−y² − (dxz + dyz)/2 − dz² is +0.32, with z along the axis of Vzz. These counts move charge from anions to cations, so they compare only between sites with like neighbours, and to about 0.03 electron. A positive imbalance makes Vzz more positive, but uneven p orbitals, which aren't counted, often outweigh it.", "The gradient at Ir is less sure than the known error says."]}, "run_times": {"this_property": ["r²SCAN single point with electric field gradients (28 atoms, 108 k-points): 24 s on 4 vCPUs (Intel Xeon).", "r²SCAN single point (28 atoms, 108 k-points): 16 s on 4 vCPUs (AMD EPYC).", "Together these used 2.7 vCPU-minutes."]}}